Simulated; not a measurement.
{"formula": "KCaAlF6", "space_group": "Imma", "property": "spin–orbit splittings at the band edges", "method": {"name": "r²SCAN with spin–orbit coupling", "program": "dft", "known_error": "In our tests on 11 semiconductors with no atom heavier than tellurium, r²SCAN's split-off energies were typically 5% under the measured ones (in Carrier and Wei, arXiv:cond-mat/0403409), while its gaps are usually too narrow, and its spin splittings have had only one test against measurement (Sakano et al., arXiv:1205.3005)."}, "notes": ["The bands, and so the gap, were made self-consistent with spin–orbit coupling, with no atom moved.", "The crystal has an inversion, which with time reversal keeps every level twofold, so no band's spins are split.", "Coordinates of k are in the reciprocal axes of the conventional cell.", "The remaining notes are on the crystal's structure and ground state.", "The gap of a halide in r²SCAN is typically 25 to 35% too narrow, by our tests."], "values": {"r²SCAN_gap_without_the_coupling_eV": 7.82, "r²SCAN_gap_with_the_coupling_eV": 7.82, "valence_top_at": "near k = (0.01, 0.63, 0.01)", "conduction_bottom_at": "Γ", "valence_spin_splitting_meV": 0, "valence_spin_splitting_coefficient_α_eV_Å": 0, "conduction_spin_splitting_meV": 0, "conduction_spin_splitting_coefficient_α_eV_Å": 0}, "structure": {"cell": {"a": 7.075, "b": 7.458, "c": 9.646}, "sites": [["K", "4e", 0, 0.25, 0.5945], ["Ca", "4a", 0, 0, 0], ["Al", "4c", 0.25, 0.25, 0.25], ["F", "4e", 0, 0.25, 0.2013], ["F", "4e", 0, 0.25, 0.8798], ["F", "16j", 0.2202, 0.0813, 0.3791]], "relaxed_in": "r²SCAN", "starting_structure": "a calculated one from the Alexandria database"}, "ground_state": {"method": "r²SCAN", "program": "dft", "energy_above_hull_meV_per_atom": 27, "magnetic_order": "none"}, "notes_on_the_results": {"notes": ["Without the coupling, neither edge is a threefold level that lies clear of the other bands, so no split-off energy is given."]}, "run_times": {"this_property": ["r²SCAN+SOC single point with band energies (18 atoms, 45 k-points, with a search for the band edges over many further k-points): 17 s on 16 vCPUs (AMD EPYC)."]}}